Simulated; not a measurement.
{"material": "amorphous SiO₂/largely crystalline HfO₂ with an oxide layer of 75% Ag and 25% B", "family": "dipole layers between amorphous silica and largely crystalline hafnia", "design": {"dopant": "B", "codopant": "Ag", "share": 75}, "added_cations_1e14_per_cm2": {"Ag": 5.44, "B": 1.81}, "method": "Learned potentials made this structure. NEP89 quenched the two films, and PET-MAD relaxed them, and then, with every mass set to 25 u, melted the middle of the stack at 5000 K, held it at 3200 K for 4.5 ps, cooled it to 1400 K in 9 ps and then to 100 K, and relaxed it. r²SCAN at 500 eV (PAW, Γ point, dipole correction) then relaxed it for up to 12 steps, towards 0.12 eV/Å. Atoms tagged 0 stayed where the potentials put them, and those tagged 2 moved as one body. The undoped stacks' and crystalline oxides' values were calculated beforehand in the DFT code, with the same PAW files. A threshold shift is the vacuum step of a blank, which is the same stack with a layer of HfO₂, less this stack's.", "check_against_measurements": "This method missed its check: for six elements, differences between mean shifts were 0.32 V off, where 0.25 was allowed and predicting no change gives 0.44. That supports a large change's direction, and not its size. The other quantities are unchecked. No measured shift was compared for Ag. No measured shift was compared for B.", "limits": "There is no silicon channel, gate metal or fixed charge, and the layer was put at the interface by hand. The potentials have no explicit long-range electrostatics. PET-MAD's energies favour large dipoles more than r²SCAN's do, so it probably exaggerates differences between layers. The slab's free faces can set its gap. The melt's height is fixed by an assumed volume for each oxide, which the added thickness mostly repeats.", "note": "This is one small glass. Its step scatters from glass to glass by 0.6 to 1.2 V, depending on the layer, so only the mean of many is a prediction. A state's shares are as the DFT code divides it among the atoms, and another division would give other shares.", "zero_of_the_shifts": "The blank only adds HfO₂ to HfO₂, which should shift nothing, yet its vacuum step lies 0.26 ± 0.05 V from that of the stack with no layer, for an unknown cause. So the zero of these shifts is unsure by about that much, and those from the blank were mostly more negative than the measured ones.", "threshold_shift_of_all_cells_V": {"mean": -0.777, "standard_error": 0.094, "cells": 124, "mean_from_the_stack_with_no_layer": -0.51}, "r2SCAN": {"vacuum_step_hafnia_less_silica_eV": -2.337, "slab_gap_eV": 2.664, "highest_filled_state_shares": {"O": 0.33, "Si": 0.02, "Hf": 0.01, "B": 0.0, "Ag": 0.64}, "lowest_empty_state_shares": {"O": 0.41, "Si": 0.02, "Hf": 0.08, "B": 0.01, "Ag": 0.49}, "threshold_shift_V": 0.392, "largest_force_left_eV_per_angstrom": 0.072, "dopants": {"Ag": {"effective_coordination_number": 2.55, "oxygen_bond_angstrom": 2.222, "share_of_its_oxygens_on_Si": 0.42, "share_of_its_oxygens_on_Hf": 0.67}, "B": {"effective_coordination_number": 2.97, "oxygen_bond_angstrom": 1.376, "share_of_its_oxygens_on_Si": 0.17, "share_of_its_oxygens_on_Hf": 0.83}}, "Si_O_Si_bridges": 45, "oxygens_on_one_Si": 6, "O_O_bonds": 0}, "structure_from_the_learned_potentials": {"cell_angstrom": [10.5, 10.5, 29.0], "elements": "O O O O O Si Si O Si Si Si Si O O O O O O Si O O O Si O Si Si O Si Si O O O O O O Si O O O O Si O O O O Si Si Si O O O Si Si Si O O O O O O O Si O O O Si O O Si Si O O Hf Hf O Hf Hf O Hf O O O O O Hf O O O O Hf O O Hf Hf Hf Hf Hf O Hf O O Hf Hf O O O O O O O O Hf O O Hf O Hf O O O O O Hf O O Hf O O O O O Hf O O O O Hf O Hf O O O Hf O O B Ag Ag Ag B O Ag Ag O O O O Ag", "tags": "11100010101011010011110001001100010111001110101101010011110111000111000021212112221112111112212111112221211122222222222121111112212221112112122211111111111111", "positions_angstrom": [[7.269, 0.744, 9.829], [1.074, 7.921, 9.772], [9.976, 8.832, 13.015], [3.056, 2.138, 5.488], [9.836, 2.84, 7.78], [6.588, 8.017, 8.737], [9.26, 7.496, 13.577], [6.633, 6.939, 7.533], [2.656, 8.227, 9.485], [5.746, 5.693, 7.045], [6.215, 3.847, 12.398], [9.728, 3.36, 6.226], [9.225, 9.873, 10.764], [3.308, 2.596, 14.141], [7.892, 8.933, 8.582], [2.521, 0.385, 11.009], [4.562, 0.267, 6.655], [6.863, 2.815, 7.72], [7.709, 6.42, 11.146], [2.113, 2.811, 11.791], [6.643, 2.308, 12.008], [6.682, 7.29, 10.203], [1.737, 2.535, 6.321], [1.404, 1.349, 7.397], [3.181, 6.99, 6.9], [0.282, 6.492, 10.052], [0.522, 5.616, 8.729], [4.098, 9.515, 7.521], [9.528, 10.271, 12.345], [3.57, 9.705, 13.113], [2.936, 9.624, 8.673], [5.341, 8.984, 8.41], [10.031, 4.957, 6.351], [0.299, 0.82, 12.307], [1.696, 6.51, 6.499], [1.36, 1.468, 11.267], [3.54, 8.478, 10.833], [2.173, 7.457, 13.162], [3.284, 7.019, 8.535], [5.412, 4.876, 8.406], [3.721, 9.957, 11.512], [0.583, 1.763, 9.874], [6.99, 4.968, 11.425], [1.871, 3.975, 7.09], [4.559, 4.031, 12.276], [6.883, 3.196, 6.126], [1.336, 6.107, 12.88], [3.091, 3.559, 12.87], [3.531, 8.483, 6.399], [2.233, 4.864, 13.401], [0.426, 2.668, 5.365], [3.199, 8.367, 13.985], [5.512, 3.273, 8.52], [0.095, 1.511, 8.353], [9.182, 6.465, 10.392], [7.987, 7.083, 12.622], [1.084, 5.856, 11.303], [10.383, 6.309, 13.588], [6.562, 4.777, 5.996], [5.126, 0.217, 11.238], [8.329, 0.4, 13.166], [8.464, 10.229, 9.383], [9.449, 0.382, 8.255], [4.343, 6.039, 6.32], [8.344, 2.953, 5.518], [6.139, 1.402, 10.772], [5.389, 2.583, 9.943], [4.599, 7.63, 14.391], [0.892, 5.282, 7.191], [4.426, 1.811, 6.278], [4.299, 2.592, 7.701], [5.72, 2.302, 5.43], [7.434, 1.848, 23.205], [0.564, 2.975, 19.564], [2.181, 0.705, 23.624], [0.259, 8.275, 19.474], [3.933, 1.855, 23.204], [5.876, 7.044, 19.561], [9.027, 0.433, 18.06], [2.178, 5.958, 23.632], [0.431, 3.108, 21.626], [9.181, 8.398, 23.573], [5.609, 4.29, 19.977], [2.758, 8.797, 15.495], [3.944, 2.936, 19.496], [5.686, 0.704, 23.628], [4.161, 4.196, 17.856], [9.592, 1.771, 16.471], [0.37, 9.842, 18.053], [7.412, 3.037, 19.449], [9.289, 1.777, 19.463], [0.429, 5.633, 21.817], [3.929, 7.108, 23.202], [2.234, 0.297, 18.374], [9.182, 9.766, 22.095], [5.578, 5.596, 18.16], [7.554, 8.234, 19.44], [3.802, 6.993, 18.021], [9.349, 5.618, 18.249], [9.088, 7.002, 19.859], [9.179, 5.956, 23.635], [0.43, 1.851, 23.205], [5.682, 9.769, 22.099], [5.686, 1.807, 19.749], [5.681, 5.96, 23.631], [3.926, 9.544, 18.028], [5.925, 6.783, 16.609], [2.183, 4.162, 19.933], [7.434, 0.383, 21.807], [5.68, 3.146, 23.579], [9.182, 3.143, 23.587], [2.18, 9.772, 22.096], [2.178, 8.399, 23.568], [0.43, 8.359, 21.615], [7.432, 7.105, 23.204], [0.43, 0.386, 21.809], [9.181, 4.515, 22.112], [7.44, 3.106, 21.626], [5.677, 8.401, 23.574], [2.184, 9.179, 19.873], [3.932, 8.36, 21.616], [9.216, 5.749, 16.209], [4.552, 8.261, 16.353], [0.633, 6.679, 18.39], [9.144, 9.579, 19.924], [5.7, 0.437, 18.203], [10.401, 3.805, 17.641], [7.436, 8.355, 21.618], [3.93, 5.632, 21.819], [5.672, 9.57, 19.907], [3.934, 0.386, 21.811], [5.681, 4.52, 22.109], [2.183, 3.146, 23.579], [5.572, 10.036, 16.175], [9.315, 4.253, 19.956], [7.278, 1.727, 17.836], [0.429, 7.107, 23.201], [7.41, 4.649, 18.172], [4.113, 8.225, 19.552], [9.18, 0.7, 23.625], [3.885, 1.511, 17.944], [7.433, 5.632, 21.818], [2.178, 4.519, 22.108], [3.933, 3.108, 21.622], [8.409, 7.427, 17.529], [0.022, 2.541, 17.071], [5.969, 5.832, 14.533], [8.032, 2.547, 14.937], [7.079, 10.285, 14.675], [8.719, 6.997, 16.218], [2.154, 1.535, 19.906], [3.78, 3.547, 15.919], [2.128, 5.386, 17.383], [1.133, 1.929, 17.642], [7.422, 9.726, 18.045], [6.713, 3.963, 13.921], [8.66, 7.794, 15.088], [4.502, 0.948, 14.836]]}, "structure_after_r2SCAN": {"cell_angstrom": [10.5, 10.5, 29.0], "elements": "O O O O O Si Si O Si Si Si Si O O O O O O Si O O O Si O Si Si O Si Si O O O O O O Si O O O O Si O O O O Si Si Si O O O Si Si Si O O O O O O O Si O O O Si O O Si Si O O Hf Hf O Hf Hf O Hf O O O O O Hf O O O O Hf O O Hf Hf Hf Hf Hf O Hf O O Hf Hf O O O O O O O O Hf O O Hf O Hf O O O O O Hf O O Hf O O O O O Hf O O O O Hf O Hf O O O Hf O O B Ag Ag Ag B O Ag Ag O O O O Ag", "tags": "11100010101011010011110001001100010111001110101101010011110111000111000021212112221112111112212111112221211122222222222121111112212221112112122211111111111111", "positions_angstrom": [[7.294, 0.748, 9.83], [1.087, 7.939, 9.77], [10.073, 8.845, 12.938], [3.056, 2.138, 5.488], [9.836, 2.84, 7.78], [6.588, 8.017, 8.737], [9.339, 7.526, 13.504], [6.633, 6.939, 7.533], [2.67, 8.231, 9.483], [5.746, 5.693, 7.045], [6.265, 3.862, 12.394], [9.728, 3.36, 6.226], [9.277, 9.883, 10.73], [3.352, 2.607, 14.114], [7.892, 8.933, 8.582], [2.605, 0.429, 10.939], [4.562, 0.267, 6.655], [6.863, 2.815, 7.72], [7.746, 6.435, 11.136], [2.179, 2.838, 11.751], [6.69, 2.324, 11.995], [6.701, 7.292, 10.204], [1.737, 2.535, 6.321], [1.404, 1.349, 7.397], [3.181, 6.99, 6.9], [0.316, 6.502, 10.044], [0.522, 5.616, 8.729], [4.098, 9.515, 7.521], [9.64, 10.287, 12.281], [3.574, 9.741, 13.088], [2.936, 9.624, 8.673], [5.341, 8.984, 8.41], [10.031, 4.957, 6.351], [0.411, 0.82, 12.274], [1.696, 6.51, 6.499], [1.436, 1.496, 11.219], [3.565, 8.487, 10.825], [2.247, 7.453, 13.193], [3.284, 7.019, 8.535], [5.412, 4.876, 8.406], [3.759, 9.972, 11.487], [0.603, 1.786, 9.862], [7.054, 4.977, 11.431], [1.871, 3.975, 7.09], [4.615, 4.042, 12.26], [6.883, 3.196, 6.126], [1.406, 6.119, 12.85], [3.147, 3.572, 12.841], [3.531, 8.483, 6.399], [2.282, 4.867, 13.377], [0.426, 2.668, 5.365], [3.285, 8.39, 13.965], [5.512, 3.273, 8.52], [0.095, 1.511, 8.353], [9.222, 6.474, 10.401], [8.03, 7.13, 12.598], [1.166, 5.878, 11.272], [10.434, 6.319, 13.517], [6.562, 4.777, 5.996], [5.184, 0.21, 11.256], [8.462, 0.456, 13.102], [8.473, 10.226, 9.372], [9.449, 0.382, 8.255], [4.343, 6.039, 6.32], [8.344, 2.953, 5.518], [6.171, 1.41, 10.768], [5.4, 2.578, 9.943], [4.739, 7.705, 14.284], [0.892, 5.282, 7.191], [4.426, 1.811, 6.278], [4.299, 2.592, 7.701], [5.72, 2.302, 5.43], [7.737, 1.945, 23.078], [0.878, 3.072, 19.436], [2.484, 0.802, 23.497], [0.555, 8.384, 19.339], [4.236, 1.952, 23.078], [6.18, 7.155, 19.435], [9.325, 0.547, 17.929], [2.481, 6.056, 23.505], [0.733, 3.205, 21.499], [9.484, 8.495, 23.447], [5.894, 4.401, 19.858], [2.922, 8.811, 15.496], [4.251, 3.047, 19.362], [5.988, 0.802, 23.501], [4.513, 4.275, 17.714], [9.9, 1.866, 16.357], [0.666, 9.956, 17.934], [7.718, 3.138, 19.318], [9.588, 1.887, 19.34], [0.731, 5.731, 21.691], [4.231, 7.206, 23.075], [2.53, 0.395, 18.251], [9.484, 9.863, 21.969], [5.888, 5.703, 18.03], [7.856, 8.339, 19.31], [4.09, 7.059, 17.928], [9.661, 5.722, 18.148], [9.402, 7.114, 19.754], [9.481, 6.054, 23.508], [0.733, 1.948, 23.078], [5.985, 9.866, 21.972], [5.987, 1.914, 19.628], [5.983, 6.058, 23.505], [4.218, 9.624, 17.928], [6.208, 6.916, 16.493], [2.484, 4.268, 19.797], [7.736, 0.48, 21.68], [5.983, 3.244, 23.452], [9.484, 3.24, 23.461], [2.483, 9.869, 21.969], [2.48, 8.497, 23.441], [0.733, 8.457, 21.488], [7.734, 7.202, 23.077], [0.733, 0.484, 21.683], [9.483, 4.612, 21.986], [7.743, 3.203, 21.499], [5.98, 8.498, 23.447], [2.479, 9.285, 19.76], [4.234, 8.458, 21.489], [9.425, 5.837, 16.124], [4.785, 8.342, 16.248], [0.942, 6.788, 18.265], [9.436, 9.689, 19.795], [5.995, 0.538, 18.09], [10.704, 3.911, 17.516], [7.738, 8.452, 21.491], [4.233, 5.73, 21.692], [5.967, 9.673, 19.79], [4.237, 0.484, 21.685], [5.984, 4.618, 21.983], [2.485, 3.243, 23.453], [5.775, 10.126, 16.074], [9.628, 4.36, 19.838], [7.569, 1.838, 17.718], [0.732, 7.204, 23.075], [7.715, 4.762, 18.085], [4.413, 8.315, 19.439], [9.482, 0.797, 23.499], [4.182, 1.606, 17.834], [7.736, 5.73, 21.691], [2.481, 4.616, 21.982], [4.235, 3.205, 21.496], [8.677, 7.53, 17.46], [0.331, 2.641, 16.953], [6.032, 5.872, 14.439], [8.25, 2.525, 14.747], [7.24, 10.334, 14.587], [8.906, 7.077, 16.138], [2.441, 1.623, 19.788], [4.013, 3.586, 15.818], [2.427, 5.528, 17.13], [1.456, 2.047, 17.516], [7.717, 9.842, 17.912], [6.756, 3.963, 13.922], [8.777, 7.862, 15.014], [4.699, 1.009, 14.646]]}, "run_times": ["melt and quench of 2 cells with the learned potential PET-MAD, 64 runs (158 atoms): 3,214 to 6,331 s each on 4 vCPUs (AMD EPYC, Intel Xeon).", "r²SCAN relaxation, 126 runs (158 atoms): 135 to 856 s each on 16 vCPUs (AMD EPYC, Intel Xeon).", "HSE06 single point, 4 runs (158 atoms): 378 to 540 s each on 16 vCPUs (AMD EPYC)."]}